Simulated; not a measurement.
{"formula": "NbOCl2", "space_group": "C2", "property": "relaxed structure and formation energy", "method": {"name": "r²SCAN+rVV10", "program": "dft", "known_error": "On layered crystals in our tests, it missed measured formation enthalpies by 0.08 eV per atom and volumes by 1.9% on average. Its competing phases and elements may have used any of our builds. Put on one zero, their energies agreed within 0.13 meV per atom in nine of ten, but about one magnetic run in fifty ended in another state."}, "notes": ["A learned potential took the relaxation's first steps, and DFT finished it. No distortion of lower symmetry was looked for, except any that an order of spins or orbitals brings, so the crystal may be unstable against one.", "The hull is built from a list of measured and predicted phases of these elements, in the same method. Most of those were relaxed by a learned potential and then loosely by DFT, which in a few left the potential's cell as it was.", "In our tests the cohesive energies of 22 transition metals missed by 0.4 eV per atom on average, and a compound carries its elements' errors in proportion.", "A label such as Cl1 counts that element's sites, in the structure's order.", "The formation energy is relative to bcc Nb, O₂ molecules and Cl₂ molecules.", "Our list of phases has no other structure of this formula, so none was compared."], "caution": "Some of these results are doubtful; see the notes after them.", "values": {"formation_energy_eV_per_atom": -2.127, "energy_above_hull_meV_per_atom": 0, "cohesive_energy_eV_per_atom": 5.19, "band_gap_eV": 1.1, "gap_is_direct": false, "least_direct_gap_eV": 1.18, "density_g_per_cm3": 3.71, "volume_Å3_per_atom": 20.13, "magnetic_order": "none", "dimensions_of_bonding": 2, "is_polar": true, "nearest_neighbours_Å": {"Nb–O": 1.81, "Nb–Cl": 2.44}, "neighbours": {"Nb": "2 O at 1.81 and 2.06 Å (176° apart), 4 Cl (2 at 2.44, 1 at 2.52 and 1 at 2.53 Å) and 1 Nb at 2.93 Å [NbO₂Cl₄ octahedron, uneven bonds, angles 83 to 106°]", "O": "2 Nb at 1.81 and 2.06 Å (176° apart)", "Cl1": "2 Nb at 2.52 and 2.53 Å (96° apart)", "Cl2": "2 Nb at 2.44 Å (74° apart)"}, "lowest_mixture_of_other_formulas": [{"formula": "Nb3Cl8", "space_group": "P-3m1", "share_of_atoms": 0.393, "formation_energy_eV_per_atom": -1.655, "structure_is_from": "the Materials Project"}, {"formula": "NbOCl3", "space_group": "P-42_1m", "share_of_atoms": 0.357, "formation_energy_eV_per_atom": -1.979, "structure_is_from": "the Materials Project"}, {"formula": "Nb2O5", "space_group": "C2/c", "share_of_atoms": 0.25, "formation_energy_eV_per_atom": -2.932, "structure_is_from": "the Materials Project"}], "energy_above_that_mixture_meV_per_atom": -37}, "measured": ["Measured: formation enthalpy -774 kJ/mol (298 K).", "Measured: formation enthalpy -185.1 kcal/mol (298 K)."], "structure": {"cell": {"a": 12.893, "b": 3.873, "c": 6.698, "beta": 105.65}, "sites": [["Nb", "4c", 0.0003, 0, 0.2811], ["O", "4c", 0.0012, 0.4674, 0.2726], ["Cl", "4c", 0.1353, 0.9561, 0.0691], ["Cl", "4c", 0.1564, 0.9621, 0.5827]], "relaxed_in": "r²SCAN+rVV10", "before_relaxation": {"source": "a calculated one from the Materials Project", "space_group": "C2", "cell": {"a": 13.528, "b": 3.917, "c": 6.742, "beta": 105.03}, "sites": [["Nb", "4c", 0.0001, 0, 0.2813], ["O", "4c", 0.0005, 0.4683, 0.2731], ["Cl", "4c", 0.129, 0.9581, 0.0666], ["Cl", "4c", 0.1498, 0.9631, 0.5785]]}}, "notes_on_the_results": {"notes": ["Through its 2 O and 4 Cl, Nb shares edges with 2 Nb, and corners with 2 Nb (Nb–O–Nb 176°).", "The strongest bonds, judged by their lengths, form layers, and the shortest contact between those is Cl–Cl at 3.50 Å.", "No lower state came from starting with parallel or opposed spins.", "The band gap is indirect, from a point near k = (1.06, 0.4, −0.24) to the zone-boundary point k = (1, 0, −0.5). The least direct gap lies at the zone-boundary point k = (1, 0, −0.5). Here k is in the reciprocal axes of the conventional cell.", "At its size, the gap in r²SCAN+rVV10 is typically 20 to 40% too narrow, by our tests, and can be under half the real one."]}, "run_times": {"relaxation_and_ground_state": ["r²SCAN+rVV10 single point (8 atoms, 72 k-points, spin-polarised): 3 s on one H100 GPU.", "r²SCAN+rVV10 single point, 2 runs (8 atoms, 36 k-points, light settings): 10 s and 17 s (spin-polarised) on 4 vCPUs.", "r²SCAN+rVV10 relaxation (8 atoms, 72 k-points, 9 steps): 30 s on 4 vCPUs (Intel Xeon Platinum 8259CL).", "r²SCAN+rVV10 relaxation (8 atoms, 240 k-points, 5 steps): 17 s on 16 vCPUs (AMD EPYC).", "r²SCAN+rVV10 single point with band energies, 3 runs (8 atoms, 72 k-points): from 6 s (bands at 10 k-points) to 28 s (bands at 138 k-points) on 4 vCPUs (Intel Xeon), summing to 53 s.", "Together these used 12 vCPU-minutes and 3 s of an H100."]}}